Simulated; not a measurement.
{"formula": "ScInS2", "space_group": "R-3m", "property": "point defect", "of": {"defect": "Pm on In's site"}, "method": {"name": "HSE06 supercell at one k-point, with the atoms held where r²SCAN left them after a search in PBEsol, and corrected for its size, with the 4f electrons of Pm held in the core, as many as Pm³⁺ has", "program": "VASP 6.6.1, with our DFT code for the band gap and the permittivities, and pydefect 0.10.1 for the correction", "known_error": "This sort of defect wasn't checked systematically, but donors' levels deeper than 0.1 eV were 0.3 eV from measured ones on average, and anion vacancies' 0.5 eV; any level at which the 4f shell of Pm gains or loses an electron is missing, and so is any charge that needs one."}, "notes": ["Charges from +2 to 0 were calculated, in a supercell of 48 atoms whose images lie 10.8 Å apart. There, at one mean-value k-point, away from Γ, VASP relaxed ten defect structures with PBEsol, and then, with r²SCAN, the best at each charge that the defect held. A relaxation stops, often at its first step in the second functional, once it is predicted to gain under 4 meV more in the first or 8 meV in the second, and that gain is counted. One that runs out of steps may have up to 50 meV left. The size correction (after Kumagai and Oba) uses a static permittivity of 44 to 119 by axis.", "Only the nearest neighbours are listed, so longer bonds may be left out.", "A shallow level's depth isn't the hybrid's own, since the model takes its mass and permittivity from the study in r²SCAN."], "caution": "Some of these results are doubtful; see the notes after them.", "values": {"host_band_gap_eV": 0.83, "stable_charges": [2, 1, 0], "further_charges_may_be_stable": true, "transition_levels": [{"charges": "+2/+1", "above_valence_band_eV": 0.82, "below_conduction_band_eV": 0.01, "kind": "shallow donor"}, {"charges": "+1/0", "above_valence_band_eV": 0.83, "below_conduction_band_eV": 0.0, "kind": "shallow donor"}]}, "structure": {"cell": {"a": 3.753, "c": 22.289}, "sites": [["Sc", "3a", 0, 0, 0], ["In", "3b", 0, 0, 0.5], ["S", "6c", 0, 0, 0.2691]], "relaxed_in": "r²SCAN", "starting_structure": "a calculated one from the Alexandria database"}, "ground_state": {"method": "r²SCAN", "program": "our DFT code", "energy_above_hull_meV_per_atom": 49, "magnetic_order": "none"}, "notes_on_the_results": {"notes": ["VASP then ran HSE06 on two of the defect's structures and on the perfect cell, with the atoms held. Those are the states that were stable in r²SCAN or might become so, and the hybrid hasn't tested any other charge. The valence-band top is the perfect cell's highest level, moved by r²SCAN's step from its k-point to the true top, and the gap of 0.8 eV is HSE06's by our DFT code.", "As the Fermi level rises through the gap, the defect's charge goes from +2 to +1, then 0. (+2/+1) is shallow: no deeper state of its electron was found, and a hydrogen-like model with a calculated band mass of 0.85 free-electron masses binds it by roughly 0.012 eV. (+1/0) is shallow: no deeper state of its electron was found, and a hydrogen-like model with a calculated band mass of 0.85 free-electron masses binds it by under 0.01 eV. No negative state was found to be stable in the gap.", "Counting from the valence-band top, the study from r²SCAN's energies, in the same gap, has (+2/+1) shallow, about 0.012 eV from the conduction-band bottom by a hydrogen-like model; (+1/0) shallow, under 0.01 eV from the conduction-band bottom by a hydrogen-like model.", "At a charge of +2, it has 6 S at 2.92 to 2.94 Å and 2 In at 3.93 Å, where In had 6 S at 3.15 Å and 6 In at 3.75 Å (of which 4 In are now 4.00 Å away).", "The 4f electrons of Pm are held in the core, so any band edge, level or trapping that they would bring is left out. No run was made at a negative charge, since the search stops where PBEsol shows no level of the defect's own for more electrons, so such a state isn't ruled out.", "The remaining notes are on the crystal's structure and ground state.", "Another structure of this formula, one built by analogy with a form of TlScS₂, in space group P6_3/mmc, lies 7 meV per atom below the crystal.", "At its size, the gap in r²SCAN is typically 20 to 40% too narrow, by our tests, and can be under half the real one."]}, "run_times": {"this_property": ["Our DFT code, r²SCAN single point, 2 runs (4 atoms): 4 s (100 k-points) and 4 s (400 k-points) on 4 vCPUs (Intel Xeon).", "Our DFT code, HSE06 single point with band energies (4 atoms, 196 k-points, bands at 2 k-points): 23 s on 16 vCPUs (Intel Xeon).", "Our DFT code, r²SCAN single point with band energies (4 atoms, 256 k-points, bands at 4 k-points): 4 s on 4 vCPUs (Intel Xeon).", "Our DFT code, r²SCAN DFPT Γ-point phonons, permittivity and Born charges with their ground state (4 atoms, 196 k-points, further k-points of its own for the field's response): 45 s on 4 vCPUs (Intel Xeon).", "Our DFT code, r²SCAN DFPT Γ-point phonons with their ground state (4 atoms, 722 k-points): 26 s on 16 vCPUs (Intel Xeon).", "pydefect, finite-size charge corrections, 8 runs: 2 to 3 s each on 4 vCPUs, summing to 20 s.", "Its runs, timed or not, include those on the perfect crystal, and the semilocal search for the defect's structures."]}}